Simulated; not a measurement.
{"title": "Diffusion of Sn through NiAl, by Al vacancies", "series": ["Guests in NiAl, on the Al site", "Sn in intermetallic compounds, on a host atom's site"], "method": "Plane-wave PAW DFT in our DFT code, in a neutral periodic cell of the ideal crystal, of fixed size, at 0 K, with no zero-point energy or spin–orbit coupling. The learned potential PET-OMat-S 1.0 proposed starting structures, and gives none of the values. r²SCAN relaxed them with quicker settings: a 2×2×2 k-mesh, a smearing of 0.2 eV, coarser grids, larger cores for a host's late metals, and plane waves that fade out around 390 eV. r²SCAN's energies are single points at those structures, on a 6×6×6 mesh (interpolated from a coarser one) with that cutoff at 510 eV and a search for lower electronic and magnetic states, and are extrapolated from a smearing of 0.1 eV to none. PBEsol, RPBE and optB86b-vdW gave single points on the coarse mesh, with spin only where r²SCAN has moments and with those structures stretched to each one's own lattice, and take r²SCAN's correction for the mesh.", "search": "The potential found 10 forms and tried 60 paths between them. r²SCAN then made 17 relaxations, screened the saddles that could matter by single points, and made 4 climbing-image elastic bands, from bent starts. No saddle's vibrations were calculated. The search allows one vacancy, within 5.2 Å of the guest, and at most one host atom on a wrong site, so it leaves out clusters of vacancies. This is diffusion through the perfect lattice, while in a real film grain boundaries are often much faster.", "definitions": "The migration barrier is the highest saddle of the lowest path found on which the guest can travel without end, over the defect's lowest form. The pair has to travel as a whole, so the vacancy must also get round the guest, or leave it and come back. A binding energy is positive where the two attract. The activation energies are the highest saddle over the lone guest on its site, with and without the cost of making the vacancy, and hold at low temperature while few guests are paired. But where a vacancy costs less than the binding energy, most guests on these sites are paired in equilibrium, so the one with equilibrium vacancies counts from the pair, and equals the migration barrier. Clusters aren't allowed for. A guest that prefers another sort of site has to pay that difference too. A removed host atom goes to a reservoir at either of two limits. Each is where the host meets that pure element (face-centred cubic Ni; face-centred cubic Al) or, if that comes first, where the other element's vacancies cost nothing. Each method has its own limits, which are named as in r²SCAN. These are outer bounds, which ignore antisites, the host's other compounds and any that the guest would form. A relaxation volume is by how much the defect would swell a free crystal, and directions are on the conventional cell's three axes.", "known_errors": "Against measurements, the main method's activation energies with equilibrium vacancies, taken at a pure element's chemical potential or midway between the two and not at these records' narrower limits, were 51% off on average (2.25 eV, and at worst 101% too high, for Mo in MoSi₂) for 10 cases in TiC, ZrC, NbC, NiAl, MoSi₂, TiSi₂, CoSi₂ and TiN, and 9 were too high. That misses our mark for the values. The other functionals erred alike. The cell's size and the search's limits explain a part. The rest, which wasn't tested, is probably that real samples are off stoichiometry, and diffuse by clusters of defects or along boundaries. So diffusion in a real film may be many decades faster. The barrier wasn't checked apart from the other terms. In tests, a final mesh 1.6 times as dense moved 9 barriers by 0.01 eV on average (0.4% of their size, and 0.03 eV at most), and 21 vacancies' formation energies by 0.03 eV on average (1.4% of their size, and 0.13 eV at most). Cells of twice the size moved 14 barriers by 0.09 eV on average (3.0% of their size, and 0.39 eV at most), and 12 vacancies' formation energies by 0.07 eV on average (2.3% of their size, and 0.29 eV at most). VASP in our DFT code's place moved 7 barriers by 0.01 eV on average (0.3% of their size, and 0.02 eV at most), and 4 vacancies' formation energies by 0.01 eV on average (0.3% of their size, and 0.02 eV at most). The search can miss a lower path or form. Of 53 routes that a test searched again, twice as hard and with other potentials, 4 ended with a saddle or a resting form over 0.1 eV lower, and 2 with one that much higher, by up to 23% of the barrier. Binding energies are less sure in proportion. The denser mesh moved 7 of them by 0.03 eV on average (9% of their size, and 0.06 eV at most), and the larger cells moved 10 by 0.04 eV (10%, and 0.14 eV at most).", "doubts": ["Some of these results are doubtful; see the notes after them."], "host": {"name": "NiAl", "structure": "CsCl type", "space_group": "Pm-3m (221)", "r²SCAN lattice constants, Å": [2.864, 2.864, 2.864], "r²SCAN bulk modulus, GPa": 176, "supercell": "108 sites, at least 12.15 Å from their images", "formation energy, eV per atom": {"r²SCAN": -0.67, "PBEsol": -0.67, "RPBE": -0.64, "optB86b-vdW": -0.66}, "r²SCAN mean Bader charges, e": {"Ni": -1.94, "Al": 1.94}, "r²SCAN chemical potentials, in eV from the pure elements'": {"Ni-rich": {"Ni": 0.0, "Al": -1.34}, "Al-rich (where Ni vacancies cost nothing)": {"Ni": -1.06, "Al": -0.29}}}, "values": {"migration barrier, eV": {"r²SCAN": 2.34, "PBEsol": 2.23, "RPBE": 1.97, "optB86b-vdW": 2.04}, "vacancy's formation energy, eV": {"against pure Al": {"r²SCAN": 2.3, "PBEsol": 2.22, "RPBE": 2.08, "optB86b-vdW": 2.13}, "Ni-rich": {"r²SCAN": 0.96, "PBEsol": 0.88, "RPBE": 0.81, "optB86b-vdW": 0.82}, "Al-rich (where Ni vacancies cost nothing)": {"r²SCAN": 2.01, "PBEsol": 2.0, "RPBE": 1.86, "optB86b-vdW": 1.88}}, "activation energy with equilibrium vacancies, eV": {"Ni-rich": {"r²SCAN": 2.75, "PBEsol": 2.59, "RPBE": 2.27, "optB86b-vdW": 2.34}, "Al-rich (where Ni vacancies cost nothing)": {"r²SCAN": 3.8, "PBEsol": 3.71, "RPBE": 3.32, "optB86b-vdW": 3.41}}, "the lone vacancy": "It rebuilds itself, which gains 0.47 eV in r²SCAN with the quicker settings. Empty or shared site: Ni. An atom of Ni stands on a site of Al.", "binding energy of the lowest pair, eV": {"r²SCAN": 0.55, "PBEsol": 0.51, "RPBE": 0.51, "optB86b-vdW": 0.52}, "activation energy at a fixed concentration of vacancies, eV": {"r²SCAN": 1.79, "PBEsol": 1.71, "RPBE": 1.46, "optB86b-vdW": 1.53}, "the path's highest hop that moves the guest": {"in which": "the guest moves 2.6 Å", "its top over the lowest pair, eV": {"r²SCAN": 1.77, "PBEsol": 1.69, "RPBE": 1.4, "optB86b-vdW": 1.51}}, "directions": "That barrier is for travel in all three dimensions.", "agreement": "r²SCAN, PBEsol, RPBE and optB86b-vdW put the migration barrier from 1.97 to 2.34 eV, a spread of 16% of r²SCAN's value."}, "rates": {"about": "Each is log₁₀ of a rate in s⁻¹, as ν exp(−E/kT) with that functional's energy. ν is 6.1 THz, the frequency in a sine-shaped well of the limiting hop's r²SCAN height, length and mass. That leaves out the entropy and the number of equivalent hops, which can add two or more decades, and an error of 0.1 eV is 0.75 decades at 400 °C.", "one pair's passages over the highest saddle": {"100 °C": {"r²SCAN": -18.8, "PBEsol": -17.3, "RPBE": -13.8, "optB86b-vdW": -14.8}, "400 °C": {"r²SCAN": -4.7, "PBEsol": -3.9, "RPBE": -1.9, "optB86b-vdW": -2.5}, "800 °C": {"r²SCAN": 1.8, "PBEsol": 2.3, "RPBE": 3.6, "optB86b-vdW": 3.2}}}, "the lowest form, in r²SCAN": {"form": "The guest is on a site of Al, 0.26 Å from its centre. Empty or shared site: Ni (2.2 Å from the guest). An atom of Ni (2.6 Å from the guest) stands on a site of Al.", "guest's nearest atoms' distances, Å": {"Ni": [2.51, 2.51, 2.57, 2.57, 2.64, 2.64, 2.64, 2.71], "Al": [2.83, 2.83, 3.01, 3.01, 3.1]}, "guest's Bader charge, e": 0.15, "guest's Bader volume, Å³": 17.7, "guest's moment, μB": 0.0, "relaxation volume, Å³": 0.1, "atoms around the guest (x y z from it, Å)": "Ni -1.43 1.66 1.23; Ni 1.66 -1.43 1.22; Ni 1.60 1.60 1.23; Ni -1.36 -1.36 -1.70; Ni -1.35 1.54 -1.66; Ni 1.54 -1.35 -1.66; Ni 0.07 0.07 2.64; Ni 1.53 1.53 -1.64; Al -2.82 0.10 -0.22; Al 0.10 -2.82 -0.22; Al 0.10 3.00 -0.22; Al 3.00 0.10 -0.22; Al 0.10 0.10 -3.10"}, "the highest saddle, in r²SCAN": {"on a hop in which": "an atom of Al moves 2.81 Å", "that atom's nearest atoms' distances, Å": {"Ni": [2.27, 2.27, 2.31, 2.31]}, "guest's nearest atoms' distances, Å": {"Ni": [2.53, 2.53, 2.54, 2.54, 2.59, 2.59, 2.6, 2.6], "Al": [2.87, 2.91, 2.95, 2.95, 2.98, 3.08]}, "guest's Bader charge, e": 0.18, "guest's Bader volume, Å³": 16.6, "guest's moment, μB": 0.0, "relaxation volume, Å³": 7.2, "atoms around the guest (x y z from it, Å)": "Ni -1.49 -1.51 1.37; Ni -1.49 1.51 1.37; Ni 1.47 1.68 1.21; Ni 1.47 -1.68 1.21; Ni 1.46 -1.49 -1.54; Ni 1.46 1.49 -1.55; Ni -1.50 -1.45 -1.56; Ni -1.50 1.45 -1.56; Al 2.87 0.00 -0.04; Al -2.91 0.00 -0.08; Al -0.06 -2.94 -0.12; Al -0.06 2.94 -0.12; Al -0.01 0.00 -2.98; Al 1.31 0.00 2.79"}, "path": {"about": "Energies here are r²SCAN's with the quicker settings, over form A, which is the lowest with the final ones. These hops can be repeated without end, and each round advances the guest by 2.03 Å along [0 1 -1] on average.", "forms": {"A": {"energy, eV": 0.0, "form": "The guest is on a site of Al, 0.26 Å from its centre. Empty or shared site: Ni (2.2 Å from the guest). An atom of Ni (2.6 Å from the guest) stands on a site of Al."}, "B": {"energy, eV": 0.69, "form": "The guest is on a site of Al, 0.13 Å from its centre. Empty site: Al (2.7 Å from the guest)."}, "C": {"energy, eV": 1.01, "form": "The guest is on a site of Al, 0.01 Å from its centre. Empty site: Al (4.0 Å from the guest)."}}, "hops": [{"from": "A", "to": "B", "in which": "an atom of Ni moves 2.52 Å", "top, eV": 1.3}, {"from": "B", "to": "C", "in which": "an atom of Al moves 2.81 Å", "top, eV": 2.32}, {"from": "C", "to": "B", "in which": "an atom of Al moves 2.81 Å", "top, eV": 2.32}, {"from": "B", "to": "B", "in which": "the guest moves 2.6 Å", "top, eV": 1.78}, {"from": "B", "to": "A", "in which": "an atom of Ni moves 2.52 Å", "top, eV": 1.3}]}, "notes_on_the_results": {"doubts": ["A host atom's hop limits the path, and atoms can take wrong sites well under its top. Cycles with two host atoms on wrong sites weren't tried, so the barrier is an upper bound."]}, "run_times": ["r²SCAN relaxation of the perfect supercell, in our DFT code (108 atoms): 32 s on 16 vCPUs (AMD EPYC).", "r²SCAN single points at the full cutoff, on the fine mesh with a search for lower electronic states, and on the coarse mesh, in our DFT code, 6 runs (107 to 108 atoms): 1,017 to 1,209 s each on 16 vCPUs (AMD EPYC).", "single points in PBEsol, RPBE, optB86b-vdW, in our DFT code, 4 runs (107 to 108 atoms): 93 to 466 s each on 8 vCPUs (AMD EPYC, Intel Xeon).", "relaxations of a reference crystal or molecule in each functional, in our DFT code, 8 runs (1 to 4 atoms): 4 to 29 s each on 8 vCPUs (AMD EPYC).", "a search for forms and paths with the learned potential PET-OMat-S 1.0, which only proposes structures (107 atoms): 411 s on 8 vCPUs (Intel Xeon).", "a stretch of the search for the lowest path, which is many r²SCAN relaxations and elastic bands, in our DFT code (107 atoms): 619 s on 16 vCPUs (AMD EPYC).", "a search for single sites' forms with the learned potential PET-OMat-S 1.0, which only proposes structures, 2 runs (107 to 108 atoms): 56 to 195 s each on 4 vCPUs (AMD EPYC).", "r²SCAN relaxations of one site, in our DFT code, 2 runs (107 to 108 atoms): 48 to 54 s each on 8 vCPUs (AMD EPYC, Intel Xeon)."]}